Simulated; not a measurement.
{"step": "SiCH3* + H* → CH4* + Si*", "face": "TiSi(210)", "about": "Part of a network of reactions for the thermal atomic layer deposition of TiSi on itself. The slab was cut from the crystal at rev-vdW-DF2's lattice (a = 6.520, b = 3.632, c = 4.994 Å), and is 8.2 Å thick, with its lowest 56% of atoms held and Si outermost. In rev-vdW-DF2 it had the lowest surface energy of 38 endings of 9 low-index faces that aren't polar, each in its smallest cell, at chemical potentials midway between those of the film's equilibria with its two neighbouring solids. In rev-vdW-DF2's tests of this slab with Cl, CO and an adatom, a finer k-mesh than the energies' moved an energy of adsorption by up to 0.005 eV (0.3%), a wider cell (where the site was the same) by 0.006 eV (0.4%), and more held layers by 0.03 eV (1.6%), where the percentages are of those energies' mean size.", "method": "Plane-wave PAW DFT in our DFT code. rev-vdW-DF2 made the structures and vibrations, from starts that learned potentials proposed, and r²SCAN+rVV10, optB88-vdW and RPBE are single points on those structures. optB88-vdW is close kin to rev-vdW-DF2, so their agreement shows little, and RPBE has no dispersion, so it binds large fragments too weakly. A star marks what is adsorbed. Each fragment is alone in its cell on a clean face, where a film that grows is crowded and rough. Energies are electronic, with no zero-point energy unless they say so. The slab is Ti32Si32, with its lowest 36 atoms held, in a cell of 0.97 nm² by 25 Å, with a dipole correction. Its k-mesh is 2×2 shifted for structures and 3×3 shifted for energies, which are extrapolated from a Gaussian smearing of 0.2 eV. Each energy had a search for lower electronic states. rev-vdW-DF2's also tested for a magnet, and the other methods have spin only where it found one. Wavenumbers are with the slab held still, so by the reduced mass the stretch of a bond to one of its atoms is too low, by up to about half where that atom is much the lighter. Reactants and products are each at their lowest found, and apart, from runs that aren't among those timed here. Atoms count as bonded within 1.22 times the sum of their covalent radii plus 0.1 Å, and hollows of different stacking aren't told apart.", "search": "The learned potential PET-MAD began 36 scans and 80 guesses with the bonds half made, and refined the lowest, which it also tried at 24 other places. Another learned potential climbed from 32 copies of the lowest tops. DFT tried 3 of the lowest paths, and a lower one may exist. Moves between sites and conformers are taken to be faster than the step. One calculator jumped between all these structures, which is the likely cause of any warning on its trajectory's energy.", "known_errors": ["Against 15 barriers of small molecules on Ru, Rh, Ir and NiAl, derived from measurements (three are those of functionals that match molecular beams, one of them RPBE), the mean absolute error was 0.41 eV (46% of the mean size) in rev-vdW-DF2, 0.50 (55%) in r²SCAN+rVV10, 0.35 (39%) in optB88-vdW and 0.16 (18%) in RPBE. On average rev-vdW-DF2 put the 7 from the gas 0.56 eV (77%) too low, the 5 splittings on the surface 0.29 eV (31%) too low and the 3 recombinations 0.28 eV (22%) too high. In rev-vdW-DF2, 29 differences between them of over 0.2 eV (0.87 on average) were 58% off, and 86% had the right sign. So rev-vdW-DF2 missed our pass mark (0.2 eV and 25%, with differences under 50% off and 85% right in sign). RPBE met it. Trends between faces are barely tested. No measured case had a halogen, a precursor or a large ligand, or was on Mo or a silicide.", "A random 162 steps were searched again on PET-MAD alone, about three times as hard and from another seed. In rev-vdW-DF2 its top was over 0.1 eV lower (about 14% of a typical barrier) in 24, and that much higher in 11. Only 10 of the lower ones were converged saddles that lead to the products, and those were at most 0.5 eV lower.", "As a test of the program alone, VASP made r²SCAN+rVV10 single points on the same structures for 1099 steps of smaller fragments without spin. Its barriers differed from our DFT code's by a mean 0.004 eV (0.6% of their mean size), and by at most 0.03."], "outcome": "The top is a saddle that was converged on DFT's forces, with a negative curvature along its mode. DFT relaxations from its two sides gave the structures before and after it. Those could stop at 0.05 eV/Å, so either may be a shelf and no true minimum.", "top_above_the_reactants_eV": {"r²SCAN+rVV10": 2.16, "optB88-vdW": 2.11, "RPBE": 1.81}, "reaction_energy_eV": {"rev-vdW-DF2": -0.14, "r²SCAN+rVV10": -0.17, "optB88-vdW": -0.17, "RPBE": -0.38, "range": "0.24 eV, 112% of their mean size (0.03 eV without RPBE)", "signs": "agree"}, "rates": {"about": "By transition-state theory, at kT/h over the highest in free energy of the top and the two sides, with no tunnelling, diffusion or count of equivalent paths. Where two fragments meet, a constant is per site, and is to be multiplied by both coverages. The adsorbate's atoms vibrate harmonically on a rigid slab, with imaginary modes and those under 50 cm⁻¹ raised to that, which understates the entropy of what is loosely bound.", "°C": [200, 300, 400], "forward": {"rev-vdW-DF2_zero_point_change_to_the_top_eV": -0.06, "rev-vdW-DF2_prefactor_over_the_top_at_300_°C_per_s": "1.0e+14", "log10_rate_constant_per_s": {"rev-vdW-DF2": [-7.7, -3.8, -1.1], "r²SCAN+rVV10": [-8.5, -4.5, -1.7], "optB88-vdW": [-8.0, -4.0, -1.3], "RPBE": [-4.7, -1.4, 1.0], "range": [3.8, 3.1, 2.7], "range_without_RPBE": [0.8, 0.7, 0.6]}}, "backward": {"rev-vdW-DF2_zero_point_change_to_the_top_eV": -0.15, "rev-vdW-DF2_prefactor_over_the_top_at_300_°C_per_s": "2.0e+12", "log10_rate_constant_per_s": {"rev-vdW-DF2": [-9.8, -5.9, -3.2], "r²SCAN+rVV10": [-10.9, -6.9, -4.0], "optB88-vdW": [-10.4, -6.4, -3.6], "RPBE": [-9.4, -5.6, -2.9], "range": [1.5, 1.3, 1.1], "range_without_RPBE": [1.1, 1.0, 0.8]}}}, "in_rev-vdW-DF2": {"apart": {"SiCH3*": "C to 1 Ti; H to 1 Ti; Si to 2 Si and 2 Ti", "H*": "H to 1 Si and 2 Ti", "CH4*": "no bond to the slab", "Si*": "Si to 2 Si and 3 Ti"}, "along_the_path": {"before": {"eV_against_the_top_on_the_structures_mesh": -1.88, "parting_C1–Si5_Å": 1.89, "forming_C1–H6_Å": 4.17, "bonded": "Si to 2 Si and 2 Ti; H to 1 Si and 1 Ti"}, "top": {"eV_against_the_top_on_the_structures_mesh": 0.0, "parting_C1–Si5_Å": 2.18, "forming_C1–H6_Å": 1.5, "bonded": "Si to 1 Si and 2 Ti; H to 1 Si"}, "after": {"eV_against_the_top_on_the_structures_mesh": -2.07, "parting_C1–Si5_Å": 4.2, "forming_C1–H6_Å": 1.11, "bonded": "Si to 2 Si and 2 Ti"}}, "at_the_top": {"bonds_to_the_slab_Å": {"Si5–Si(s)": [2.41], "Si5–Ti(s)": [2.58, 2.59], "H6–Si(s)": [1.84]}, "own_bonds_Å": {"C1–H2": 1.1, "C1–H3": 1.1, "C1–H4": 1.1, "C1–Si5": 2.18, "Si5–H6": 1.78}, "bader_charge_e": -0.33, "bader_charges_e": {"C1": -0.39, "H2": 0.03, "H3": 0.04, "H4": 0.04, "Si5": 0.1, "H6": -0.16}, "work_function_eV": {"clean": 4.59, "with_it": 4.14}, "d_band_centre_of_the_bonded_atoms_when_clean_eV": 1.05, "largest_move_of_a_slab_atom_Å": 0.09, "wavenumbers_cm-1": "1197i 56 75 109 197 215 268 350 459 824 870 1137 1377 1410 1415 2927 2997 3040", "structure_Å": "C1 0.00 0.00 3.13; H2 0.70 0.84 3.21; H3 0.45 -0.93 3.49; H4 -0.86 0.22 3.78; Si5 -1.27 -0.09 1.37; H6 0.47 -0.29 1.74; Ti(s) -1.05 1.26 -0.81; Ti(s) -1.64 -1.97 -0.38; Si(s) 0.58 -0.72 -0.04"}}, "run_times": ["a search for a fragment's poses with the learned potential PET-MAD (69 atoms): 246 s on 16 vCPUs (Intel Xeon).", "a search for a step's saddles with the learned potential PET-MAD (70 atoms): 4,685 s on 16 vCPUs (Intel Xeon).", "rev-vdW-DF2 search for a saddle and its ends in our DFT code, with the learned potential PET-MAD choosing the steps (70 atoms): 3,750 s on 16 vCPUs (AMD EPYC).", "rev-vdW-DF2 relaxation of a slab in our DFT code (64 atoms): 52 s on 16 vCPUs (Intel Xeon).", "rev-vdW-DF2 single point on a slab in our DFT code, with a search for lower electronic states, 3 runs (64 to 70 atoms): 60 to 227 s each on 16 vCPUs (AMD EPYC, Intel Xeon).", "r²SCAN+rVV10 single point on a slab in our DFT code, with a search for lower electronic states, 2 runs (64 to 70 atoms): 108 to 346 s each on 16 vCPUs (AMD EPYC, Intel Xeon).", "optB88-vdW single point on a slab in our DFT code, with a search for lower electronic states, 2 runs (64 to 70 atoms): 50 to 72 s each on 16 vCPUs (AMD EPYC, Intel Xeon).", "RPBE single point on a slab in our DFT code, with a search for lower electronic states, 2 runs (64 to 70 atoms): 30 to 32 s each on 16 vCPUs (AMD EPYC, Intel Xeon).", "searches for saddles and their ends with a learned potential, and not DFT (70 atoms): 14 s on one shared H100.", "rev-vdW-DF2 force constants of an adsorbate by finite differences in our DFT code (70 atoms): 1,128 s on 16 vCPUs (Intel Xeon)."]}